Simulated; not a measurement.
{"formula": "CsRb3K4I8", "space_group": "R-3m", "property": "Bader charges", "method": {"name": "r²SCAN+rVV10, with Bader's analysis of the density", "program": "our DFT code", "known_error": "In our tests on over 100 crystals, our DFT code's and VASP's mean charges of an element differed by 0.01 e in the median, and by about 0.3 e at most, in perchlorates, where our DFT code's match a calculation with all the electrons."}, "notes": ["A Bader charge is not an oxidation state: in a salt it's usually smaller, and in an alloy it also counts how the atoms share the space.", "Our own script averages the atoms' charges, and gives any maximum of the density on a bond between two like atoms of a non-metal or metalloid to those atoms.", "The values leave out spin–orbit coupling.", "The remaining notes are on the crystal's structure and ground state.", "The gap of a halide in r²SCAN+rVV10 is typically 25 to 35% too narrow, by our tests.", "With spin–orbit coupling a gap in r²SCAN+rVV10 is usually too narrow, so it needn't be nearer the real one than the gap without."], "structure": {"cell": {"a": 10.166, "c": 25.057}, "sites": [["Cs", "3a", 0, 0, 0], ["Rb", "9e", 0.5, 0, 0], ["K", "3b", 0, 0, 0.5], ["K", "9d", 0.5, 0, 0.5], ["I", "6c", 0, 0, 0.2461], ["I", "18h", 0.1633, 0.8367, 0.5777]], "relaxed_in": "r²SCAN+rVV10", "starting_structure": "a calculated one from the Alexandria database"}, "values": {"mean_charges_e": {"Cs": 0.8, "Rb": 0.82, "K": 0.83, "I": -0.82}, "mean_basin_volumes_Å3": {"Cs": 40.4, "Rb": 31.0, "K": 23.3, "I": 63.9}}, "ground_state": {"method": "r²SCAN+rVV10", "program": "our DFT code", "energy_above_hull_meV_per_atom": 10, "magnetic_order": "none"}, "run_times": {"this_property": ["Our DFT code, r²SCAN+rVV10 single point with Bader charges (16 atoms, 4×4×4 k-mesh): 22 s on 16 vCPUs (Intel Xeon)."]}}